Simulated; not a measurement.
{"formula": "AgIn2S3Cl", "space_group": "R-3m", "property": "effective masses", "method": {"name": "r²SCAN without spin–orbit coupling or phonons, as the bare bands' conductivity masses, averaged over each edge's carriers at 300 K", "program": "The DFT code and BoltzTraP2 26.3.1", "known_error": "In our tests against HSE06 with spin–orbit coupling, r²SCAN's mean masses were 8% off for the electrons of 12 semiconductors and 13% off for the holes of nine, which were mostly too light."}, "notes": ["A carrier's mass is the harmonic mean over directions.", "The distance to the next band is the least at one k-point, among the states within 0.1 eV of the edge.", "Spin–orbit coupling on its heavy atoms can change the masses markedly.", "Spin–orbit coupling splits a degenerate valence top, and can make the holes' density-of-states mass lighter.", "The remaining notes are on the crystal's structure and ground state.", "r²SCAN puts Cu's and Ag's filled d levels too high, so such a compound's gap is typically 0.6 to 1.1 eV too narrow, and can close."], "values": {"electron_mass_mₑ": 0.2, "electron_masses_by_direction_mₑ": {"in the ab plane": 0.17, "along c": 0.29}, "electron_density_of_states_mass_mₑ": 0.19, "effective_density_of_conduction_states_at_300_K_per_cm3": 2.2e+18, "conduction_bottom_at": "Γ", "distance_to_the_next_conduction_band_eV": 0.24, "hole_mass_mₑ": 1.4, "hole_masses_by_direction_mₑ": {"in the ab plane": 0.97, "along c": 10}, "hole_density_of_states_mass_mₑ": 5.8, "effective_density_of_valence_states_at_300_K_per_cm3": 3.5e+20, "valence_top_at": "Γ", "distance_to_the_next_valence_band_eV": 0.0}, "structure": {"cell": {"a": 7.816, "c": 18.511}, "sites": [["Ag", "6c", 0, 0, 0.4152], ["In", "3a", 0, 0, 0], ["In", "9d", 0.5, 0, 0.5], ["S", "18h", 0.1506, 0.8494, 0.0903], ["Cl", "6c", 0, 0, 0.2542]], "relaxed_in": "r²SCAN", "starting_structure": "a calculated one from the Materials Project"}, "ground_state": {"method": "r²SCAN", "program": "dft", "energy_above_hull_meV_per_atom": 0, "magnetic_order": "none"}, "notes_on_the_results": {"notes": ["Two bands meet at the valence top, to within 5 meV."]}, "run_times": {"this_property": ["r²SCAN single point with band energies (14 atoms, 3×3×3 k-mesh, bands at 28 k-points): 13 s on 4 vCPUs (AMD EPYC).", "r²SCAN single point with band energies, 5 runs (14 atoms, 3×3×3 k-mesh): from 11 s (bands at 187 k-points) to 17 s (bands at 320 k-points) on 16 vCPUs (AMD EPYC), summing to 73 s.", "BoltzTraP2, band interpolation and Boltzmann transport (14 atoms, 8 bands, 606 irreducible k-points): 20 s on 4 vCPUs (AMD EPYC).", "Together these used 22 vCPU-minutes."]}}